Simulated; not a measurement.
{"property": "migration barrier, by several methods", "host": "HfO2", "host_structure": "monoclinic", "defect": "interstitial Zr", "charge": 2, "unpaired_electrons": 0, "definition": "The highest point of the lowest path that was found on which the guest can travel without end in at least one direction, counted from the defect's lowest form (a form is a relaxed local minimum), at a fixed charge and spin. As for diffusion in equilibrium, the path needn't pass through that form, though a guest that starts there has to get out of it first. The guest may take a host atom's site while that atom stays beside it (within 3.3 Å for the lowest form, unless the path has a lower one, and about 4.7 Å on the way, or 0.3 Å more in the larger cell). It leaves out the energy to form the defect, and any trapping at others. That path is r²SCAN's, for travel along [1 0 1]. A rough first look in r²SCAN tried the charges +4, +3 and +2. This one was taken as the lowest of those over part of the gap. It needn't be the stable one at a given Fermi level.", "in_every_method": "The structures are r²SCAN's, in fixed supercells on the host's r²SCAN lattice, and the other methods' values are at those. A method shares the doubts of those that it builds on. There is no zero-point, thermal or spin–orbit term, and the two functionals have no added dispersion term. The values are for supercells with no spin polarisation, and a state with opposite moments on two parts of the defect can be lower. A charged cell has a uniform background, and no correction, which would nearly cancel in a barrier.", "check_against_measurements": "The only measured barriers of interstitials in oxides were of H, Li and He in TiO₂, SnO₂ and In₂O₃. The methods agreed far better with each other than with those. The search can miss a lower form or path, which no later method would mend, and a measured barrier can include trapping or be along a harder direction.", "methods": [{"method": "r²SCAN", "program": "dft", "how": "Plane-wave PAW DFT, on the host's r²SCAN lattice, with the supercell fixed and all atoms free. Forms were relaxed from many starts and joined by climbing-image elastic bands, in r²SCAN at 420 eV, in 96 sites with one mean-value k-point. The search then went on from its low forms and hops in 240 sites with the Γ point. In all it took 324 relaxations and 243 bands in r²SCAN. r²SCAN's barrier is from single points on the deciding structures, at 520 eV with one mean-value k-point. Those runs were made earlier, and aren't among the times below.", "known_error": "It missed 5 measured barriers in oxides by 0.42 eV on average (at worst 1.16 too low).", "barrier_eV": 2.36}, {"method": "HSE06", "program": "dft", "how": "r²SCAN's value, plus the change from r²SCAN to HSE06 in self-consistent single points, in 96 sites at 520 eV with one mean-value k-point.", "known_error": "It missed 5 measured barriers in oxides by 0.44 eV on average (at worst 1.17 too low).", "barrier_eV": 2.4}, {"method": "RPA+ on r²SCAN's orbitals", "program": "dft", "how": "r²SCAN's value, plus the change from r²SCAN to exact exchange with random-phase correlation and a local short-range correction, evaluated once on r²SCAN's orbitals. That is for the whole cell of 96 sites at 500 eV, without the cores' correlation, at the one k-point (½, ½, 0).", "known_error": "It missed 5 measured barriers in oxides by 0.47 eV on average (at worst 1.16 too low). Another k-point moved its change by up to 0.24 eV in a test with a small gap, and by 0.03 or less in four others.", "barrier_eV": 2.54, "each_run_with_its_scf": ["37.4 minutes on 60 vCPUs, with 39 GiB", "66.1 minutes on 60 vCPUs, with 39 GiB"]}, {"method": "RPA+ on HSE06's orbitals", "program": "dft", "how": "HSE06's value, plus the change from HSE06 to exact exchange with random-phase correlation and a local short-range correction, evaluated once on HSE06's orbitals. That is for the whole cell of 96 sites at 500 eV, without the cores' correlation, at the one k-point (½, ½, 0).", "known_error": "It missed 5 measured barriers in oxides by 0.47 eV on average (at worst 1.16 too low). Other k-points moved its change by up to 0.05 eV in five hops in Si and Ge.", "barrier_eV": 2.56, "each_run_with_its_scf": ["76.8 minutes on 60 vCPUs, with 63 GiB", "82.2 minutes on 60 vCPUs, with 62 GiB"]}, {"method": "CCSD(T) embedded in RPA+", "program": "dft", "how": "The value in RPA+ on HSE06's orbitals, plus the change when coupled cluster with singles, doubles and perturbative triples replaces it for a region around the defect, in the same cell and at the same k-point. It keeps about 8 to 11 virtual natural orbitals for each occupied one, with an MP2 correction for more. The rest of the crystal stays in RPA+.", "known_error": "It missed 5 measured barriers in oxides by 0.46 eV on average (at worst 1.13 too low). A larger region or more virtual orbitals moved it by up to 0.03 eV in five simple closed-shell hops.", "why_null": "It wasn't run, since a region of whole shells, with all the nearest neighbours of the atoms that change, would have over about 48 occupied orbitals, the limit that was set for these machines' memory.", "barrier_eV": null}], "structures": {"about": "r²SCAN's places in the smaller cell, in Å, of the atoms near the change, at the minimum and then at the saddle, where like atoms are paired by nearness. The saddle needn't lie beside the minimum, so the arrows needn't show a single hop, and an atom's periodic image may be nearer to the guest than the place that is shown.", "unit_cell_ang": [[5.114, 0.0, 0.0], [0.0, 5.182, 0.0], [-0.871, 0.0, 5.223]], "supercell_ang": [[-1.741, 0.0, 10.446], [9.357, 0.0, 5.223], [-0.871, 10.363, 5.223]], "atoms": ["Zr 0.00 0.00 0.00 → -1.89 -0.18 -1.37", "Hf -3.43 -0.18 -1.53 → -4.46 0.05 -0.32", "O -5.18 0.84 -1.78 → -5.29 0.90 -1.84", "O -1.84 -1.31 -2.49 → -1.60 -1.58 -2.73", "O -4.53 -1.75 -0.81 → -4.60 -1.87 -0.82", "O -2.14 -1.20 0.12 → -2.35 -1.28 0.28", "O 0.09 -0.91 1.84 → 0.05 -0.91 1.90", "O -0.06 0.93 -1.83 → -0.09 0.90 -1.80", "O -2.38 1.37 -2.71 → -2.24 1.30 -2.84", "O -0.55 1.83 0.92 → -0.47 1.67 0.81", "O 0.58 -1.83 -0.92 → 0.25 -1.56 -0.76", "O -4.15 -0.83 -3.44 → -4.17 -0.88 -3.60", "O -2.78 1.27 -0.09 → -2.77 1.34 -0.02", "O -4.96 -0.79 1.77 → -4.97 -0.79 1.66", "O -5.58 1.77 0.81 → -5.51 1.67 0.77", "O 2.16 1.21 -0.11 → 2.32 1.23 -0.10", "Hf -1.88 0.24 1.77 → -1.61 0.24 1.74", "Hf 1.90 -0.24 -1.76 → 1.66 -0.21 -1.51", "Hf -1.31 2.54 -1.12 → -1.20 2.55 -1.05", "Hf -0.81 0.23 -3.73 → -0.68 0.24 -3.94", "Hf -1.23 -2.84 -1.11 → -1.23 -3.02 -1.08", "Hf -3.86 -2.38 1.09 → -3.87 -2.53 1.17", "Hf -6.70 0.22 1.47 → -6.86 0.22 1.57", "Hf 1.33 -2.53 1.12 → 1.21 -2.38 1.10", "O 2.80 -1.27 0.09 → 2.71 -1.30 0.08", "Hf -6.33 2.39 -1.10 → -6.41 2.46 -1.11", "Hf -3.87 2.84 1.09 → -3.84 2.87 1.12", "O -7.38 -1.24 0.07 → -7.40 -1.25 0.12"]}, "run_times": ["r²SCAN single point, in the DFT code, 2 runs (97 atoms): 13 to 14 s each on 16 vCPUs (AMD EPYC).", "HSE06 single point, in the DFT code, 2 runs (97 atoms): 86 to 100 s each on 16 vCPUs (AMD EPYC).", "RPA+ single point on r²SCAN's orbitals, in the DFT code, 2 runs (97 atoms): 2,243 to 3,969 s each on 60 vCPUs (AMD EPYC, Intel Xeon).", "RPA+ single point on HSE06's orbitals, in the DFT code, 2 runs (97 atoms): 4,610 to 4,935 s each on 60 vCPUs (Intel Xeon)."]}